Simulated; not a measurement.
{"formula": "LiTi3Se6", "space_group": "P-3m1", "property": "band gap", "method": {"name": "HSE06, without phonons or spin–orbit coupling", "program": "dft", "known_error": "In our tests HSE06 left no gap in two magnets that are measured to have one of about 1 eV or more."}, "notes": ["The calculation keeps the crystal's symmetry, so it could miss a gap that needs orbitals or charges to order, or atoms to pair.", "The remaining notes are on the crystal's structure and ground state.", "Without a U, r²SCAN+rVV10 can turn an insulating sulfide or selenide with moments into a metal, as r²SCAN did GaV₄S₈ in our tests, though most such metals had no gap in HSE06 either."], "caution": "The crystal's structure or ground state is in some doubt; see the notes after the results.", "structure": {"cell": {"a": 3.578, "c": 18.547}, "sites": [["Li", "1a", 0, 0, 0], ["Ti", "1b", 0, 0, 0.5], ["Ti", "2c", 0, 0, 0.1768], ["Se", "2d", "1/3", "2/3", 0.0911], ["Se", "2d", "1/3", "2/3", 0.4187], ["Se", "2d", "1/3", "2/3", 0.7439]], "relaxed_in": "r²SCAN+rVV10", "starting_structure": "a calculated one from the Materials Project"}, "values": {"band_gap_eV": 0.0, "sizes_of_the_largest_moments_within_atomic_spheres_μB": {"Ti": 0.43}}, "ground_state": {"method": "r²SCAN+rVV10", "program": "dft", "energy_above_hull_meV_per_atom": 14, "band_gap_eV": 0.0, "magnetic_order": "ferromagnetic", "kind_of_order_is_decided_in_this_method": false}, "notes_on_the_results": {"notes": ["It isn't counted as a half-metal in HSE06: the minority spin has a gap of 0.25 eV, but the Fermi level lies at or beyond its upper edge.", "The remaining notes are on the crystal's structure and ground state.", "The crystal's relaxation moved far from the starting structure.", "The crystal lies 14 meV per atom above another structure of this formula, one built by analogy with a form of MnTi₃Se₆, in space group R-3.", "The magnetic order is undecided, since the lowest states are too close to rank with confidence. DFT often gives a metal weak moments that the real one lacks, so this one's may not be real."]}, "run_times": {"this_property": ["HSE06 single point with band energies (10 atoms, 144 k-points, bands at 6 k-points, spin-polarised): 10 min on 16 vCPUs (AMD EPYC).", "HSE06 single point with band energies (10 atoms, 144 k-points, bands at 6 k-points, spin-polarised): 9.2 min on 32 vCPUs (AMD EPYC).", "PBEsol+U single point, 4 runs (10 atoms, 16 k-points, spin-polarised): 7 to 40 s each on 4 vCPUs (AMD EPYC), summing to 77 s.", "PBEsol+U search for the lowest filling of the orbitals (10 atoms, 16 k-points, spin-polarised, light settings): 3.0 min on 4 vCPUs (AMD EPYC).", "PBEsol+U single point, 4 runs (10 atoms, 16 k-points, spin-polarised): 25 to 89 s each on 4 vCPUs (AMD EPYC), summing to 3.2 min.", "Together these used 8.2 vCPU-hours."]}}